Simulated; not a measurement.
{"formula": "Nd3Ni13B2", "space_group": "P6/mmm", "property": "sound speeds, the Debye temperature, and rough estimates of the thermal conductivity", "method": {"name": "Christoffel's equation for sound, starting from the crystal as relaxed in revTPSS", "program": "VASP 6.6.1", "in_general": "The elastic constants, from strained cells in the ground state's own method, give the speeds and the Debye temperature. Cahill's model gives the conductivity of a glass, and Slack's formula a rough one for the crystal, with no scattering calculated and the anharmonicity guessed from Poisson's ratio. In our test on 51 measured crystals, with r²SCAN's elastic constants, Slack's was typically off by a factor of 2.6, either way. The ground state's own program gives the stresses. Our own scripts fit the elastic constants to them, and apply the published formulas.", "caveats": ["Our PAW files hold the 4f electrons of Nd in the core, as those of a trivalent ion, so its 4f moments and levels are left out unless a method treats that shell by name."]}, "structure": {"cell": {"a": 4.951, "c": 10.786}, "sites": [["Nd", "1a", 0, 0, 0], ["Nd", "2e", 0, 0, 0.3278], ["Ni", "3g", 0.5, 0, 0.5], ["Ni", "4h", "1/3", "2/3", 0.3198], ["Ni", "6i", 0.5, 0, 0.1344], ["B", "2c", "1/3", "2/3", 0]], "relaxed_in": "revTPSS", "starting_structure": "a measured one from the Crystallography Open Database"}, "values": {"longitudinal_sound_speed_of_a_polycrystal_in_km/s": null, "shear_sound_speed_of_a_polycrystal_in_km/s": null, "Debye_mean_of_the_sound_speeds_in_km/s": null, "highest_sound_speed_in_any_direction_in_km/s": null, "lowest_sound_speed_in_any_direction_in_km/s": null, "acoustic_impedance_of_a_polycrystal_in_MRayl": null, "Debye_temperature_from_the_elastic_constants_in_K": null, "least_lattice_thermal_conductivity_at_300_K_by_Cahill's_model_in_W/(m_K)": null, "lattice_thermal_conductivity_at_300_K_by_Slack's_formula_in_W/(m_K)": null}, "notes_on_the_results": {"notes": ["Sound, from the elastic constants by VASP's revTPSS: not settled, since a strained cell's calculation failed."]}, "run_times": {"this_calculation": ["The learned potential PET-OMat, finite-difference Hessian to precondition DFT's relaxation, 4 runs (18 atoms): 12 s each on 4 vCPUs (AMD EPYC), summing to 48 s.", "VASP, revTPSS relaxation in a fixed cell for the elastic constants, 3 runs (18 atoms, 864 k-points, spin-polarised): from 29 min (2 steps) to 4.1 h (3 steps) on 32 vCPUs, summing to 5.8 h.", "VASP, revTPSS relaxation in a fixed cell for the elastic constants, unfinished (18 atoms, 864 k-points, spin-polarised): 13 h on 32 vCPUs (AMD EPYC).", "Together these used 584 vCPU-hours."]}}